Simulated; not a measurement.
{"material": "amorphous P₂Ti₂O₉ on 4H-SiC", "family": "amorphous insulators on GaN and silicon carbide", "design": {"channel": "4H-SiC", "host": "P", "guest": "Ti", "share": 0.5, "nitrogen": 0}, "what": "one periodic stack of amorphous P₂Ti₂O₉ and 4H-SiC(0001), with two interfaces", "formula": "Ti16C120H24O84P16Si120", "method": "Quenched from the melt with the learned potential PET-MAD, and partly relaxed in r²SCAN with the channel's inner planes held. The barriers use this stack's line-up, HSE06 edges for the channel, and dielectric-dependent PBE0 edges for the vibrating glass. The channel is two mirrored halves, whose backs are capped with hydrogen and face each other across a gap.", "check_against_measurements": {"summary": "Barriers for holes were compared with 18 photoemission values from three groups, mostly of simple oxides on GaN. A change of insulator within one group's values was 0.63 eV off, against 1.03 eV for predicting no change, but among the metal oxides alone it was hardly better than predicting no change. Barriers for electrons failed the same check (1.6 eV off, no better than no change), and oxynitrides, the interface's own dipole and the other properties are unchecked.", "properties": {"barrier for holes": {"bar": "missed, with an error in a change of 0.63 eV, where 0.5 was allowed and predicting no change gives 1.03", "least_change_taken_as_resolved": "0.65 eV"}}, "failed": {"barrier for electrons": "an error in a change of 1.63 eV, against a bar of 0.50 and 1.60 for predicting no change"}}, "known_limit": "Against 12 measured cases on GaN and SiC, ten of this method's conduction edges were within about 0.8 eV, as often high as low. MgO's was about 3 eV too low, and that of an oxide of Al and Ti 1.5 eV too high. So a change in the barrier for electrons between insulators was no better than predicting none.", "caveats": ["By our own rule, a cell is partly crystallised if its cations' strongest Bragg peak is over half a perfect crystal's. Glassy ones have 0.15 to 0.4 of it, and some lie between.", "The hybrid's gaps of these glasses can miss those of real films by about 2 eV either way. Silica's is 9.9 eV against a measured 8.9 (Afanas'ev and Stesmans, 2000), and MgO's barriers on GaN are 2.3 eV for holes and 0.1 for electrons, against a measured 1.2 and 2.8 (Supardan and colleagues, 2019)."], "quench_ps": 13.8, "partly_crystallised": false, "strongest_bragg_peak_of_the_cations": 0.271, "barriers_ev": {"electrons": 0.936, "holes": 1.955}, "r2scan_gap_at_one_k_point_ev": 1.854, "largest_force_left_ev_angstrom": 0.117, "structure_from_learned_potential": {"lattice_angstrom": [[9.228, 5.328, 0.0], [-9.228, 5.328, 0.0], [0.0, 0.0, 47.281]], "sites_fractional": [["Si", 0.0008, 0.4993, 0.5778], ["Si", 0.1693, 0.8306, 0.5788], ["Si", 0.0037, 0.9981, 0.581], ["Si", 0.1658, 0.3411, 0.5806], ["Si", 0.3382, 0.6735, 0.5781], ["Si", 0.3329, 0.1633, 0.5793], ["Si", 0.503, 0.5005, 0.5787], ["Si", 0.6684, 0.8366, 0.5799], ["Si", 0.4996, 0.9998, 0.5792], ["Si", 0.6664, 0.3349, 0.5786], ["Si", 0.8316, 0.6649, 0.5786], ["Si", 0.8281, 0.1616, 0.5794], ["C", 0.1668, 0.6649, 0.5653], ["C", 0.3332, 0.9985, 0.5655], ["C", 0.1672, 0.171, 0.5681], ["C", 0.3358, 0.5019, 0.5672], ["C", 0.5043, 0.8371, 0.5651], ["C", 0.4988, 0.3322, 0.5661], ["C", 0.6671, 0.6683, 0.5662], ["C", 0.8376, 0.9994, 0.5667], ["C", 0.665, 0.1684, 0.5662], ["C", 0.8341, 0.5, 0.5659], ["C", 0.0003, 0.8307, 0.5668], ["C", 0.9974, 0.3309, 0.5664], ["Si", 0.1666, 0.6667, 0.5258], ["Si", 0.3335, 0.9997, 0.526], ["Si", 0.1663, 0.1677, 0.527], ["Si", 0.3338, 0.5, 0.5265], ["Si", 0.501, 0.8343, 0.5259], ["Si", 0.4994, 0.3326, 0.5261], ["Si", 0.6667, 0.6674, 0.5262], ["Si", 0.8343, 0.9997, 0.5267], ["Si", 0.666, 0.1669, 0.5263], ["Si", 0.8336, 0.5, 0.5259], ["Si", 0.9997, 0.8329, 0.5265], ["Si", 0.9995, 0.3323, 0.5263], ["C", 0.1667, 0.5, 0.5132], ["C", 0.3333, 0.8333, 0.5132], ["C", 0.1667, 1.0, 0.5132], ["C", 0.3333, 0.3333, 0.5132], ["C", 0.5, 0.6667, 0.5132], ["C", 0.5, 0.1667, 0.5132], ["C", 0.6667, 0.5, 0.5132], ["C", 0.8333, 0.8333, 0.5132], ["C", 0.6667, 1.0, 0.5132], ["C", 0.8333, 0.3333, 0.5132], ["C", 0.0, 0.6667, 0.5132], ["C", 0.0, 0.1667, 0.5132], ["Si", 0.1667, 0.5, 0.4731], ["Si", 0.3333, 0.8333, 0.4731], ["Si", 0.1667, 1.0, 0.4731], ["Si", 0.3333, 0.3333, 0.4731], ["Si", 0.5, 0.6667, 0.4731], ["Si", 0.5, 0.1667, 0.4731], ["Si", 0.6667, 0.5, 0.4731], ["Si", 0.8333, 0.8333, 0.4731], ["Si", 0.6667, 1.0, 0.4731], ["Si", 0.8333, 0.3333, 0.4731], ["Si", 0.0, 0.6667, 0.4731], ["Si", 0.0, 0.1667, 0.4731], ["C", 0.1667, 0.6667, 0.4598], ["C", 0.3333, 0.0, 0.4598], ["C", 0.1667, 0.1667, 0.4598], ["C", 0.3333, 0.5, 0.4598], ["C", 0.5, 0.8333, 0.4598], ["C", 0.5, 0.3333, 0.4598], ["C", 0.6667, 0.6667, 0.4598], ["C", 0.8333, 0.0, 0.4598], ["C", 0.6667, 0.1667, 0.4598], ["C", 0.8333, 0.5, 0.4598], ["C", 0.0, 0.8333, 0.4598], ["C", 0.0, 0.3333, 0.4598], ["Si", 0.1667, 0.6667, 0.4198], ["Si", 0.3333, 0.0, 0.4198], ["Si", 0.1667, 0.1667, 0.4198], ["Si", 0.3333, 0.5, 0.4198], ["Si", 0.5, 0.8333, 0.4198], ["Si", 0.5, 0.3333, 0.4198], ["Si", 0.6667, 0.6667, 0.4198], ["Si", 0.8333, 0.0, 0.4198], ["Si", 0.6667, 0.1667, 0.4198], ["Si", 0.8333, 0.5, 0.4198], ["Si", 0.0, 0.8333, 0.4198], ["Si", 0.0, 0.3333, 0.4198], ["C", 1.0, 0.5, 0.4066], ["C", 0.1667, 0.8333, 0.4066], ["C", 0.0, 0.0, 0.4066], ["C", 0.1667, 0.3333, 0.4066], ["C", 0.3333, 0.6667, 0.4066], ["C", 0.3333, 0.1667, 0.4066], ["C", 0.5, 0.5, 0.4066], ["C", 0.6667, 0.8333, 0.4066], ["C", 0.5, 1.0, 0.4066], ["C", 0.6667, 0.3333, 0.4066], ["C", 0.8333, 0.6667, 0.4066], ["C", 0.8333, 0.1667, 0.4066], ["Si", 1.0, 0.5, 0.3666], ["Si", 0.1667, 0.8333, 0.3666], ["Si", 0.0, 0.0, 0.3666], ["Si", 0.1667, 0.3333, 0.3666], ["Si", 0.3333, 0.6667, 0.3666], ["Si", 0.3333, 0.1667, 0.3666], ["Si", 0.5, 0.5, 0.3666], ["Si", 0.6667, 0.8333, 0.3666], ["Si", 0.5, 1.0, 0.3666], ["Si", 0.6667, 0.3333, 0.3666], ["Si", 0.8333, 0.6667, 0.3666], ["Si", 0.8333, 0.1667, 0.3666], ["C", 0.1667, 0.6667, 0.3533], ["C", 0.3333, 0.0, 0.3533], ["C", 0.1667, 0.1667, 0.3533], ["C", 0.3333, 0.5, 0.3533], ["C", 0.5, 0.8333, 0.3533], ["C", 0.5, 0.3333, 0.3533], ["C", 0.6667, 0.6667, 0.3533], ["C", 0.8333, 0.0, 0.3533], ["C", 0.6667, 0.1667, 0.3533], ["C", 0.8333, 0.5, 0.3533], ["C", 0.0, 0.8333, 0.3533], ["C", 0.0, 0.3333, 0.3533], ["H", 0.1667, 0.6667, 0.3306], ["H", 0.3333, 0.0, 0.3306], ["H", 0.1667, 0.1667, 0.3306], ["H", 0.3333, 0.5, 0.3306], ["H", 0.5, 0.8333, 0.3306], ["H", 0.5, 0.3333, 0.3306], ["H", 0.6667, 0.6667, 0.3306], ["H", 0.8333, 0.0, 0.3306], ["H", 0.6667, 0.1667, 0.3306], ["H", 0.8333, 0.5, 0.3306], ["H", 0.0, 0.8333, 0.3306], ["H", 0.0, 0.3333, 0.3306], ["Si", 0.0008, 0.5026, 0.0011], ["Si", 0.164, 0.8328, 0.0026], ["Si", 0.0004, 0.9982, 0.9998], ["Si", 0.1611, 0.3377, 0.9981], ["Si", 0.3297, 0.6651, 0.0023], ["Si", 0.3328, 0.1668, 0.9999], ["Si", 0.4938, 0.4983, 0.9987], ["Si", 0.6627, 0.8366, 0.9982], ["Si", 0.4915, 0.9969, 0.9993], ["Si", 0.6665, 0.3362, 0.9997], ["Si", 0.835, 0.6694, 0.0009], ["Si", 0.837, 0.1765, 0.9972], ["C", 0.1654, 0.6691, 0.015], ["C", 0.3297, 0.0001, 0.0141], ["C", 0.1649, 0.1687, 0.0115], ["C", 0.3306, 0.4982, 0.0136], ["C", 0.4996, 0.835, 0.0132], ["C", 0.499, 0.3347, 0.0128], ["C", 0.6647, 0.6686, 0.0112], ["C", 0.8328, 0.0026, 0.0106], ["C", 0.6638, 0.166, 0.0114], ["C", 0.8315, 0.5019, 0.0135], ["C", 0.9985, 0.8341, 0.0148], ["C", 0.9981, 0.3352, 0.0142], ["Si", 0.1663, 0.6669, 0.0541], ["Si", 0.3329, 0.0001, 0.0537], ["Si", 0.1662, 0.1673, 0.0525], ["Si", 0.3324, 0.4988, 0.0532], ["Si", 0.5006, 0.8341, 0.0532], ["Si", 0.4998, 0.3336, 0.053], ["Si", 0.666, 0.6672, 0.0526], ["Si", 0.8332, 0.0008, 0.0522], ["Si", 0.6665, 0.1667, 0.0523], ["Si", 0.8328, 0.5, 0.0534], ["Si", 0.9999, 0.8336, 0.0541], ["Si", 0.9997, 0.3333, 0.0532], ["C", 0.1667, 0.5, 0.0665], ["C", 0.3333, 0.8333, 0.0665], ["C", 0.1667, 1.0, 0.0665], ["C", 0.3333, 0.3333, 0.0665], ["C", 0.5, 0.6667, 0.0665], ["C", 0.5, 0.1667, 0.0665], ["C", 0.6667, 0.5, 0.0665], ["C", 0.8333, 0.8333, 0.0665], ["C", 0.6667, 1.0, 0.0665], ["C", 0.8333, 0.3333, 0.0665], ["C", 0.0, 0.6667, 0.0665], ["C", 0.0, 0.1667, 0.0665], ["Si", 0.1667, 0.5, 0.1065], ["Si", 0.3333, 0.8333, 0.1065], ["Si", 0.1667, 1.0, 0.1065], ["Si", 0.3333, 0.3333, 0.1065], ["Si", 0.5, 0.6667, 0.1065], ["Si", 0.5, 0.1667, 0.1065], ["Si", 0.6667, 0.5, 0.1065], ["Si", 0.8333, 0.8333, 0.1065], ["Si", 0.6667, 1.0, 0.1065], ["Si", 0.8333, 0.3333, 0.1065], ["Si", 0.0, 0.6667, 0.1065], ["Si", 0.0, 0.1667, 0.1065], ["C", 0.1667, 0.6667, 0.1198], ["C", 0.3333, 0.0, 0.1198], ["C", 0.1667, 0.1667, 0.1198], ["C", 0.3333, 0.5, 0.1198], ["C", 0.5, 0.8333, 0.1198], ["C", 0.5, 0.3333, 0.1198], ["C", 0.6667, 0.6667, 0.1198], ["C", 0.8333, 0.0, 0.1198], ["C", 0.6667, 0.1667, 0.1198], ["C", 0.8333, 0.5, 0.1198], ["C", 0.0, 0.8333, 0.1198], ["C", 0.0, 0.3333, 0.1198], ["Si", 0.1667, 0.6667, 0.1598], ["Si", 0.3333, 0.0, 0.1598], ["Si", 0.1667, 0.1667, 0.1598], ["Si", 0.3333, 0.5, 0.1598], ["Si", 0.5, 0.8333, 0.1598], ["Si", 0.5, 0.3333, 0.1598], ["Si", 0.6667, 0.6667, 0.1598], ["Si", 0.8333, 0.0, 0.1598], ["Si", 0.6667, 0.1667, 0.1598], ["Si", 0.8333, 0.5, 0.1598], ["Si", 0.0, 0.8333, 0.1598], ["Si", 0.0, 0.3333, 0.1598], ["C", 1.0, 0.5, 0.173], ["C", 0.1667, 0.8333, 0.173], ["C", 0.0, 0.0, 0.173], ["C", 0.1667, 0.3333, 0.173], ["C", 0.3333, 0.6667, 0.173], ["C", 0.3333, 0.1667, 0.173], ["C", 0.5, 0.5, 0.173], ["C", 0.6667, 0.8333, 0.173], ["C", 0.5, 1.0, 0.173], ["C", 0.6667, 0.3333, 0.173], ["C", 0.8333, 0.6667, 0.173], ["C", 0.8333, 0.1667, 0.173], ["Si", 1.0, 0.5, 0.213], ["Si", 0.1667, 0.8333, 0.213], ["Si", 0.0, 0.0, 0.213], ["Si", 0.1667, 0.3333, 0.213], ["Si", 0.3333, 0.6667, 0.213], ["Si", 0.3333, 0.1667, 0.213], ["Si", 0.5, 0.5, 0.213], ["Si", 0.6667, 0.8333, 0.213], ["Si", 0.5, 1.0, 0.213], ["Si", 0.6667, 0.3333, 0.213], ["Si", 0.8333, 0.6667, 0.213], ["Si", 0.8333, 0.1667, 0.213], ["C", 0.1667, 0.6667, 0.2264], ["C", 0.3333, 0.0, 0.2264], ["C", 0.1667, 0.1667, 0.2264], ["C", 0.3333, 0.5, 0.2264], ["C", 0.5, 0.8333, 0.2264], ["C", 0.5, 0.3333, 0.2264], ["C", 0.6667, 0.6667, 0.2264], ["C", 0.8333, 0.0, 0.2264], ["C", 0.6667, 0.1667, 0.2264], ["C", 0.8333, 0.5, 0.2264], ["C", 0.0, 0.8333, 0.2264], ["C", 0.0, 0.3333, 0.2264], ["H", 0.1667, 0.6667, 0.249], ["H", 0.3333, 0.0, 0.249], ["H", 0.1667, 0.1667, 0.249], ["H", 0.3333, 0.5, 0.249], ["H", 0.5, 0.8333, 0.249], ["H", 0.5, 0.3333, 0.249], ["H", 0.6667, 0.6667, 0.249], ["H", 0.8333, 0.0, 0.249], ["H", 0.6667, 0.1667, 0.249], ["H", 0.8333, 0.5, 0.249], ["H", 0.0, 0.8333, 0.249], ["H", 0.0, 0.3333, 0.249], ["O", 0.0141, 0.8225, 0.9213], ["O", 0.3572, 0.0275, 0.8286], ["P", 0.0876, 0.448, 0.6344], ["Ti", 0.1858, 0.5696, 0.7907], ["Ti", 0.3168, 0.784, 0.643], ["O", 0.229, 0.5273, 0.8646], ["O", 0.3431, 0.159, 0.9656], ["O", 0.5297, 0.4714, 0.7121], ["O", 0.7936, 0.5576, 0.7108], ["O", 0.4317, 0.784, 0.8667], ["O", 0.3472, 0.4382, 0.9066], ["O", 0.566, 0.9998, 0.8212], ["O", 0.2903, 0.2523, 0.8645], ["O", 0.0387, 0.2561, 0.848], ["O", 0.1436, 0.8265, 0.9661], ["Ti", 0.4972, 0.9236, 0.8941], ["O", 0.1923, 0.1239, 0.6627], ["O", 0.6961, 0.0414, 0.7217], ["Ti", 0.2575, 0.7271, 0.9395], ["O", 0.7792, 0.9302, 0.8154], ["O", 0.7586, 0.1002, 0.6668], ["O", 0.6828, 0.8877, 0.7629], ["O", 0.4876, 0.8488, 0.6578], ["Ti", 0.5001, 0.4955, 0.9257], ["P", 0.3768, 0.4156, 0.7235], ["O", 0.3266, 0.1405, 0.6136], ["O", 0.0288, 0.9841, 0.6149], ["O", 0.2735, 0.3095, 0.6986], ["O", 0.0371, 0.8106, 0.7023], ["P", 0.6667, 0.5, 0.6269], ["P", 0.8584, 0.2583, 0.6774], ["O", 0.9824, 0.8956, 0.8342], ["O", 0.1623, 0.3969, 0.7858], ["P", 0.3567, 0.6797, 0.7281], ["O", 0.6721, 0.3534, 0.9651], ["O", 0.0366, 0.4816, 0.8159], ["O", 0.448, 0.7559, 0.9238], ["O", 0.4556, 0.9783, 0.9656], ["P", 0.6102, 0.8141, 0.9308], ["O", 0.9432, 0.7636, 0.7587], ["Ti", 0.3998, 0.0769, 0.938], ["O", 0.0409, 0.1091, 0.8004], ["P", 0.5831, 0.0963, 0.7317], ["O", 0.6675, 0.5056, 0.658], ["O", 0.7975, 0.1398, 0.6128], ["O", 0.6697, 0.8496, 0.6143], ["Ti", 0.2389, 0.8912, 0.7089], ["O", 0.5022, 0.9942, 0.6139], ["Ti", 0.1751, 0.8917, 0.838], ["O", 0.1808, 0.5748, 0.6533], ["Ti", 0.0053, 0.369, 0.9418], ["O", 0.1628, 0.3815, 0.6156], ["O", 0.8646, 0.6937, 0.9658], ["Ti", 0.0153, 0.3031, 0.8126], ["O", 0.6752, 0.9509, 0.912], ["O", 0.9387, 0.2798, 0.7036], ["O", 0.3284, 0.6734, 0.8195], ["O", 0.0338, 0.319, 0.9071], ["P", 0.9375, 0.9831, 0.8172], ["O", 0.5303, 0.4996, 0.6139], ["O", 0.3311, 0.147, 0.9097], ["O", 0.1859, 0.9798, 0.8716], ["Ti", 0.6501, 0.3917, 0.6948], ["P", 0.6762, 0.8914, 0.7312], ["O", 0.0054, 0.9646, 0.9649], ["P", 0.2905, 0.6726, 0.8509], ["O", 0.7712, 0.3381, 0.6736], ["O", 0.2563, 0.0766, 0.7106], ["O", 0.6539, 0.8478, 0.9625], ["O", 0.5236, 0.7774, 0.7194], ["Ti", 0.1861, 0.996, 0.6351], ["O", 0.1453, 0.5822, 0.9214], ["O", 0.3429, 0.3566, 0.7518], ["O", 0.3405, 0.6916, 0.6115], ["P", 0.523, 0.104, 0.8368], ["O", 0.4488, 0.9974, 0.7151], ["O", 0.2518, 0.9004, 0.6637], ["O", 0.3272, 0.5321, 0.7159], ["O", 0.1878, 0.7385, 0.8524], ["O", 0.3179, 0.6606, 0.9687], ["P", 0.0009, 0.8258, 0.9517], ["O", 0.1244, 0.8284, 0.7988], ["O", 0.9762, 0.3185, 0.6512], ["O", 0.2683, 0.7219, 0.7095], ["P", 0.0867, 0.7709, 0.7688], ["O", 0.6223, 0.4198, 0.9178], ["P", 0.2257, 0.127, 0.8855], ["O", 0.4844, 0.4933, 0.9646], ["O", 0.0096, 0.5141, 0.9675], ["O", 0.0048, 0.4947, 0.6131], ["O", 0.3419, 0.6806, 0.7593], ["O", 0.8034, 0.6357, 0.6138], ["Ti", 0.6515, 0.9874, 0.6356], ["O", 0.34, 0.9074, 0.9144], ["O", 0.0937, 0.1295, 0.8967], ["O", 0.6444, 0.6989, 0.9209], ["Ti", 0.6822, 0.0252, 0.7915], ["O", 0.8343, 0.1918, 0.7939], ["O", 0.6411, 0.253, 0.7233], ["Ti", 0.1564, 0.3279, 0.8804], ["O", 0.7824, 0.8577, 0.7165], ["O", 0.0689, 0.6206, 0.7666], ["P", 0.6908, 0.3402, 0.9324], ["O", 0.1438, 0.3458, 0.9643], ["O", 0.6668, 0.3639, 0.6138], ["P", 0.2998, 0.1875, 0.6873], ["O", 0.841, 0.3887, 0.9234], ["O", 0.8541, 0.2052, 0.9635], ["O", 0.206, 0.8738, 0.7482], ["O", 0.5737, 0.0706, 0.7634], ["O", 0.4565, 0.247, 0.6783], ["O", 0.1828, 0.8346, 0.6133], ["Ti", 0.8772, 0.7411, 0.7214], ["O", 0.5299, 0.0682, 0.8689], ["O", 0.609, 0.2558, 0.829], ["O", 0.5892, 0.1763, 0.9257]]}, "structure_after_r2scan": {"lattice_angstrom": [[9.228, 5.328, 0.0], [-9.228, 5.328, 0.0], [0.0, 0.0, 47.281]], "sites_fractional": [["Si", 0.0013, 0.498, 0.5783], ["Si", 0.1698, 0.8299, 0.5791], ["Si", 0.0046, 0.9976, 0.5814], ["Si", 0.1671, 0.3404, 0.5804], ["Si", 0.339, 0.672, 0.5783], ["Si", 0.3337, 0.1626, 0.5796], ["Si", 0.5035, 0.4997, 0.579], ["Si", 0.6692, 0.8356, 0.5799], ["Si", 0.5, 0.9982, 0.5796], ["Si", 0.6669, 0.3338, 0.5786], ["Si", 0.832, 0.6639, 0.5789], ["Si", 0.829, 0.1615, 0.5796], ["C", 0.1672, 0.664, 0.5656], ["C", 0.3338, 0.9979, 0.5657], ["C", 0.1681, 0.1703, 0.5683], ["C", 0.3369, 0.5011, 0.5671], ["C", 0.5048, 0.8362, 0.5652], ["C", 0.4992, 0.3313, 0.5662], ["C", 0.6676, 0.6674, 0.5663], ["C", 0.8384, 0.9992, 0.5669], ["C", 0.6653, 0.1673, 0.5664], ["C", 0.8351, 0.4994, 0.5661], ["C", 0.0006, 0.83, 0.5671], ["C", 0.9982, 0.3304, 0.5665], ["Si", 0.1666, 0.6665, 0.526], ["Si", 0.3338, 0.9995, 0.5262], ["Si", 0.1664, 0.1676, 0.5271], ["Si", 0.3342, 0.4999, 0.5265], ["Si", 0.5011, 0.8342, 0.5261], ["Si", 0.4993, 0.3323, 0.5263], ["Si", 0.6667, 0.6673, 0.5263], ["Si", 0.8346, 0.9997, 0.5268], ["Si", 0.6659, 0.1667, 0.5264], ["Si", 0.8339, 0.4999, 0.5261], ["Si", 0.9996, 0.8325, 0.5267], ["Si", 0.9995, 0.3322, 0.5264], ["C", 0.1667, 0.5, 0.5132], ["C", 0.3333, 0.8333, 0.5132], ["C", 0.1667, 1.0, 0.5132], ["C", 0.3333, 0.3333, 0.5132], ["C", 0.5, 0.6667, 0.5132], ["C", 0.5, 0.1667, 0.5132], ["C", 0.6667, 0.5, 0.5132], ["C", 0.8333, 0.8333, 0.5132], ["C", 0.6667, 1.0, 0.5132], ["C", 0.8333, 0.3333, 0.5132], ["C", 0.0, 0.6667, 0.5132], ["C", 0.0, 0.1667, 0.5132], ["Si", 0.1667, 0.5, 0.4731], ["Si", 0.3333, 0.8333, 0.4731], ["Si", 0.1667, 1.0, 0.4731], ["Si", 0.3333, 0.3333, 0.4731], ["Si", 0.5, 0.6667, 0.4731], ["Si", 0.5, 0.1667, 0.4731], ["Si", 0.6667, 0.5, 0.4731], ["Si", 0.8333, 0.8333, 0.4731], ["Si", 0.6667, 1.0, 0.4731], ["Si", 0.8333, 0.3333, 0.4731], ["Si", 0.0, 0.6667, 0.4731], ["Si", 0.0, 0.1667, 0.4731], ["C", 0.1667, 0.6667, 0.4598], ["C", 0.3333, 0.0, 0.4598], ["C", 0.1667, 0.1667, 0.4598], ["C", 0.3333, 0.5, 0.4598], ["C", 0.5, 0.8333, 0.4598], ["C", 0.5, 0.3333, 0.4598], ["C", 0.6667, 0.6667, 0.4598], ["C", 0.8333, 0.0, 0.4598], ["C", 0.6667, 0.1667, 0.4598], ["C", 0.8333, 0.5, 0.4598], ["C", 0.0, 0.8333, 0.4598], ["C", 0.0, 0.3333, 0.4598], ["Si", 0.1667, 0.6667, 0.4198], ["Si", 0.3333, 0.0, 0.4198], ["Si", 0.1667, 0.1667, 0.4198], ["Si", 0.3333, 0.5, 0.4198], ["Si", 0.5, 0.8333, 0.4198], ["Si", 0.5, 0.3333, 0.4198], ["Si", 0.6667, 0.6667, 0.4198], ["Si", 0.8333, 0.0, 0.4198], ["Si", 0.6667, 0.1667, 0.4198], ["Si", 0.8333, 0.5, 0.4198], ["Si", 0.0, 0.8333, 0.4198], ["Si", 0.0, 0.3333, 0.4198], ["C", 1.0, 0.5, 0.4066], ["C", 0.1667, 0.8333, 0.4066], ["C", 0.0, 0.0, 0.4066], ["C", 0.1667, 0.3333, 0.4066], ["C", 0.3333, 0.6667, 0.4066], ["C", 0.3333, 0.1667, 0.4066], ["C", 0.5, 0.5, 0.4066], ["C", 0.6667, 0.8333, 0.4066], ["C", 0.5, 1.0, 0.4066], ["C", 0.6667, 0.3333, 0.4066], ["C", 0.8333, 0.6667, 0.4066], ["C", 0.8333, 0.1667, 0.4066], ["Si", 1.0, 0.5, 0.3666], ["Si", 0.1667, 0.8333, 0.3666], ["Si", 0.0, 0.0, 0.3666], ["Si", 0.1667, 0.3333, 0.3666], ["Si", 0.3333, 0.6667, 0.3666], ["Si", 0.3333, 0.1667, 0.3666], ["Si", 0.5, 0.5, 0.3666], ["Si", 0.6667, 0.8333, 0.3666], ["Si", 0.5, 1.0, 0.3666], ["Si", 0.6667, 0.3333, 0.3666], ["Si", 0.8333, 0.6667, 0.3666], ["Si", 0.8333, 0.1667, 0.3666], ["C", 0.1667, 0.6667, 0.3533], ["C", 0.3333, 0.0, 0.3533], ["C", 0.1667, 0.1667, 0.3533], ["C", 0.3333, 0.5, 0.3533], ["C", 0.5, 0.8333, 0.3533], ["C", 0.5, 0.3333, 0.3533], ["C", 0.6667, 0.6667, 0.3533], ["C", 0.8333, 0.0, 0.3533], ["C", 0.6667, 0.1667, 0.3533], ["C", 0.8333, 0.5, 0.3533], ["C", 0.0, 0.8333, 0.3533], ["C", 0.0, 0.3333, 0.3533], ["H", 0.1667, 0.6667, 0.3306], ["H", 0.3333, 0.0, 0.3306], ["H", 0.1667, 0.1667, 0.3306], ["H", 0.3333, 0.5, 0.3306], ["H", 0.5, 0.8333, 0.3306], ["H", 0.5, 0.3333, 0.3306], ["H", 0.6667, 0.6667, 0.3306], ["H", 0.8333, 0.0, 0.3306], ["H", 0.6667, 0.1667, 0.3306], ["H", 0.8333, 0.5, 0.3306], ["H", 0.0, 0.8333, 0.3306], ["H", 0.0, 0.3333, 0.3306], ["Si", 0.0012, 0.5012, 0.001], ["Si", 0.1645, 0.8319, 0.0027], ["Si", 0.0006, 0.9969, 0.9999], ["Si", 0.1616, 0.3359, 0.9985], ["Si", 0.3303, 0.6641, 0.0025], ["Si", 0.334, 0.1659, 0.0], ["Si", 0.495, 0.4977, 0.9991], ["Si", 0.6631, 0.835, 0.9987], ["Si", 0.492, 0.9953, 0.9996], ["Si", 0.6671, 0.335, 0.9999], ["Si", 0.8353, 0.6682, 0.0011], ["Si", 0.8367, 0.1741, 0.9978], ["C", 0.1657, 0.6681, 0.015], ["C", 0.3302, 0.9993, 0.0142], ["C", 0.1656, 0.1674, 0.0115], ["C", 0.3312, 0.4973, 0.0137], ["C", 0.4999, 0.8336, 0.0134], ["C", 0.5, 0.334, 0.0128], ["C", 0.6653, 0.6677, 0.0114], ["C", 0.8332, 0.0012, 0.0108], ["C", 0.6639, 0.165, 0.0116], ["C", 0.8321, 0.5007, 0.0134], ["C", 0.999, 0.8331, 0.0149], ["C", 0.9985, 0.3341, 0.0143], ["Si", 0.1663, 0.6667, 0.054], ["Si", 0.3328, 0.9999, 0.0536], ["Si", 0.1663, 0.167, 0.0525], ["Si", 0.3325, 0.4986, 0.0532], ["Si", 0.5006, 0.8337, 0.0532], ["Si", 0.4998, 0.3334, 0.0529], ["Si", 0.666, 0.6668, 0.0526], ["Si", 0.8334, 0.0006, 0.0522], ["Si", 0.6663, 0.1663, 0.0524], ["Si", 0.833, 0.4998, 0.0533], ["Si", 1.0, 0.8333, 0.0541], ["Si", 0.9997, 0.3332, 0.0533], ["C", 0.1667, 0.5, 0.0665], ["C", 0.3333, 0.8333, 0.0665], ["C", 0.1667, 1.0, 0.0665], ["C", 0.3333, 0.3333, 0.0665], ["C", 0.5, 0.6667, 0.0665], ["C", 0.5, 0.1667, 0.0665], ["C", 0.6667, 0.5, 0.0665], ["C", 0.8333, 0.8333, 0.0665], ["C", 0.6667, 1.0, 0.0665], ["C", 0.8333, 0.3333, 0.0665], ["C", 0.0, 0.6667, 0.0665], ["C", 0.0, 0.1667, 0.0665], ["Si", 0.1667, 0.5, 0.1065], ["Si", 0.3333, 0.8333, 0.1065], ["Si", 0.1667, 1.0, 0.1065], ["Si", 0.3333, 0.3333, 0.1065], ["Si", 0.5, 0.6667, 0.1065], ["Si", 0.5, 0.1667, 0.1065], ["Si", 0.6667, 0.5, 0.1065], ["Si", 0.8333, 0.8333, 0.1065], ["Si", 0.6667, 1.0, 0.1065], ["Si", 0.8333, 0.3333, 0.1065], ["Si", 0.0, 0.6667, 0.1065], ["Si", 0.0, 0.1667, 0.1065], ["C", 0.1667, 0.6667, 0.1198], ["C", 0.3333, 0.0, 0.1198], ["C", 0.1667, 0.1667, 0.1198], ["C", 0.3333, 0.5, 0.1198], ["C", 0.5, 0.8333, 0.1198], ["C", 0.5, 0.3333, 0.1198], ["C", 0.6667, 0.6667, 0.1198], ["C", 0.8333, 0.0, 0.1198], ["C", 0.6667, 0.1667, 0.1198], ["C", 0.8333, 0.5, 0.1198], ["C", 0.0, 0.8333, 0.1198], ["C", 0.0, 0.3333, 0.1198], ["Si", 0.1667, 0.6667, 0.1598], ["Si", 0.3333, 0.0, 0.1598], ["Si", 0.1667, 0.1667, 0.1598], ["Si", 0.3333, 0.5, 0.1598], ["Si", 0.5, 0.8333, 0.1598], ["Si", 0.5, 0.3333, 0.1598], ["Si", 0.6667, 0.6667, 0.1598], ["Si", 0.8333, 0.0, 0.1598], ["Si", 0.6667, 0.1667, 0.1598], ["Si", 0.8333, 0.5, 0.1598], ["Si", 0.0, 0.8333, 0.1598], ["Si", 0.0, 0.3333, 0.1598], ["C", 1.0, 0.5, 0.173], ["C", 0.1667, 0.8333, 0.173], ["C", 0.0, 0.0, 0.173], ["C", 0.1667, 0.3333, 0.173], ["C", 0.3333, 0.6667, 0.173], ["C", 0.3333, 0.1667, 0.173], ["C", 0.5, 0.5, 0.173], ["C", 0.6667, 0.8333, 0.173], ["C", 0.5, 1.0, 0.173], ["C", 0.6667, 0.3333, 0.173], ["C", 0.8333, 0.6667, 0.173], ["C", 0.8333, 0.1667, 0.173], ["Si", 1.0, 0.5, 0.213], ["Si", 0.1667, 0.8333, 0.213], ["Si", 0.0, 0.0, 0.213], ["Si", 0.1667, 0.3333, 0.213], ["Si", 0.3333, 0.6667, 0.213], ["Si", 0.3333, 0.1667, 0.213], ["Si", 0.5, 0.5, 0.213], ["Si", 0.6667, 0.8333, 0.213], ["Si", 0.5, 1.0, 0.213], ["Si", 0.6667, 0.3333, 0.213], ["Si", 0.8333, 0.6667, 0.213], ["Si", 0.8333, 0.1667, 0.213], ["C", 0.1667, 0.6667, 0.2264], ["C", 0.3333, 0.0, 0.2264], ["C", 0.1667, 0.1667, 0.2264], ["C", 0.3333, 0.5, 0.2264], ["C", 0.5, 0.8333, 0.2264], ["C", 0.5, 0.3333, 0.2264], ["C", 0.6667, 0.6667, 0.2264], ["C", 0.8333, 0.0, 0.2264], ["C", 0.6667, 0.1667, 0.2264], ["C", 0.8333, 0.5, 0.2264], ["C", 0.0, 0.8333, 0.2264], ["C", 0.0, 0.3333, 0.2264], ["H", 0.1667, 0.6667, 0.249], ["H", 0.3333, 0.0, 0.249], ["H", 0.1667, 0.1667, 0.249], ["H", 0.3333, 0.5, 0.249], ["H", 0.5, 0.8333, 0.249], ["H", 0.5, 0.3333, 0.249], ["H", 0.6667, 0.6667, 0.249], ["H", 0.8333, 0.0, 0.249], ["H", 0.6667, 0.1667, 0.249], ["H", 0.8333, 0.5, 0.249], ["H", 0.0, 0.8333, 0.249], ["H", 0.0, 0.3333, 0.249], ["O", 0.0134, 0.8188, 0.9215], ["O", 0.3507, 0.0085, 0.829], ["P", 0.0919, 0.4464, 0.6343], ["Ti", 0.1972, 0.5505, 0.7909], ["Ti", 0.3248, 0.7856, 0.6427], ["O", 0.2376, 0.517, 0.8652], ["O", 0.3469, 0.1573, 0.9657], ["O", 0.5445, 0.463, 0.7123], ["O", 0.8072, 0.5424, 0.71], ["O", 0.4375, 0.7737, 0.867], ["O", 0.3439, 0.4243, 0.9082], ["O", 0.5655, 0.9914, 0.8213], ["O", 0.2888, 0.2367, 0.8655], ["O", 0.0438, 0.2514, 0.8494], ["O", 0.1447, 0.8258, 0.9661], ["Ti", 0.4997, 0.9164, 0.8939], ["O", 0.1971, 0.1144, 0.6646], ["O", 0.7093, 0.0327, 0.7223], ["Ti", 0.2575, 0.7159, 0.9388], ["O", 0.7689, 0.9047, 0.8169], ["O", 0.7702, 0.0906, 0.6668], ["O", 0.6926, 0.878, 0.7635], ["O", 0.4943, 0.8486, 0.6582], ["Ti", 0.5034, 0.4959, 0.9263], ["P", 0.393, 0.4088, 0.7243], ["O", 0.3276, 0.1401, 0.614], ["O", 0.0307, 0.9849, 0.6154], ["O", 0.2843, 0.2969, 0.7009], ["O", 0.0473, 0.7986, 0.7029], ["P", 0.6677, 0.4972, 0.627], ["P", 0.8651, 0.2506, 0.6769], ["O", 0.9627, 0.8446, 0.8317], ["O", 0.1804, 0.379, 0.7887], ["P", 0.371, 0.6706, 0.728], ["O", 0.6739, 0.3512, 0.9652], ["O", 0.0456, 0.4669, 0.8151], ["O", 0.4506, 0.7417, 0.9244], ["O", 0.4549, 0.9723, 0.9659], ["P", 0.6133, 0.8089, 0.9313], ["O", 0.9503, 0.7391, 0.7582], ["Ti", 0.3955, 0.0665, 0.9387], ["O", 0.0366, 0.0805, 0.8047], ["P", 0.5955, 0.0871, 0.7318], ["O", 0.6698, 0.4994, 0.6581], ["O", 0.7991, 0.1407, 0.613], ["O", 0.6729, 0.8482, 0.6144], ["Ti", 0.25, 0.8791, 0.7087], ["O", 0.5016, 0.9897, 0.6144], ["Ti", 0.1687, 0.868, 0.8374], ["O", 0.1842, 0.5738, 0.6531], ["Ti", 0.0041, 0.3614, 0.9424], ["O", 0.1673, 0.3812, 0.6154], ["O", 0.8661, 0.6923, 0.966], ["Ti", 0.0245, 0.2862, 0.8137], ["O", 0.6752, 0.9472, 0.9129], ["O", 0.9413, 0.2762, 0.7036], ["O", 0.3357, 0.6616, 0.8199], ["O", 0.033, 0.3063, 0.908], ["P", 0.9241, 0.9453, 0.8178], ["O", 0.5313, 0.4978, 0.6143], ["O", 0.3155, 0.1181, 0.9095], ["O", 0.168, 0.9603, 0.8699], ["Ti", 0.6594, 0.3807, 0.6943], ["P", 0.6893, 0.8826, 0.7318], ["O", 0.006, 0.9627, 0.9651], ["P", 0.2975, 0.6609, 0.8512], ["O", 0.7737, 0.3249, 0.6717], ["O", 0.2666, 0.064, 0.7119], ["O", 0.6552, 0.8439, 0.963], ["O", 0.5377, 0.7693, 0.7195], ["Ti", 0.1874, 0.9942, 0.635], ["O", 0.146, 0.5689, 0.921], ["O", 0.3657, 0.3586, 0.7533], ["O", 0.3448, 0.6882, 0.6117], ["P", 0.5172, 0.0921, 0.8367], ["O", 0.4596, 0.9856, 0.7159], ["O", 0.2573, 0.8951, 0.664], ["O", 0.3427, 0.5235, 0.716], ["O", 0.192, 0.7236, 0.8531], ["O", 0.3173, 0.6568, 0.969], ["P", 0.0016, 0.8243, 0.9519], ["O", 0.1311, 0.7997, 0.7983], ["O", 0.9865, 0.3145, 0.6515], ["O", 0.2817, 0.7118, 0.7094], ["P", 0.0945, 0.7463, 0.768], ["O", 0.6202, 0.415, 0.9182], ["P", 0.2148, 0.1067, 0.885], ["O", 0.4872, 0.4919, 0.9648], ["O", 0.0109, 0.5107, 0.9673], ["O", 0.0044, 0.4898, 0.6137], ["O", 0.3568, 0.671, 0.7593], ["O", 0.804, 0.634, 0.6141], ["Ti", 0.6564, 0.986, 0.6355], ["O", 0.344, 0.895, 0.9145], ["O", 0.0862, 0.1138, 0.8968], ["O", 0.6537, 0.6979, 0.9215], ["Ti", 0.6849, 0.012, 0.7924], ["O", 0.84, 0.1746, 0.7958], ["O", 0.6525, 0.2428, 0.7227], ["Ti", 0.1611, 0.3191, 0.8823], ["O", 0.797, 0.8491, 0.7178], ["O", 0.0793, 0.5976, 0.7651], ["P", 0.689, 0.335, 0.9326], ["O", 0.1436, 0.3421, 0.9646], ["O", 0.6673, 0.3614, 0.6138], ["P", 0.308, 0.1751, 0.6886], ["O", 0.8385, 0.3813, 0.9235], ["O", 0.8538, 0.2013, 0.964], ["O", 0.214, 0.8554, 0.7481], ["O", 0.5864, 0.0649, 0.7636], ["O", 0.4633, 0.2343, 0.6788], ["O", 0.1832, 0.8335, 0.6137], ["Ti", 0.8858, 0.7257, 0.7213], ["O", 0.5266, 0.0587, 0.8689], ["O", 0.5971, 0.2443, 0.8291], ["O", 0.5848, 0.1714, 0.9263]]}, "definitions": "The barrier for holes is the channel's valence edge less the insulator's, and that for electrons is the insulator's conduction edge less the channel's. By our own rule, the glass's valence edge passes over one filled level for every 20 anions, which in oxides usually puts it 0.2 to 0.7 eV under the highest, and with nitrogen can put it further. Its conduction edge passes over up to as many empty levels that are spread over fewer than ten atoms.", "run_times": ["r²SCAN and HSE06 on the channel's crystal (8 atoms): 8 s on 16 vCPUs (Intel Xeon).", "melt, quench and vibrations of the glass with PET-MAD, 6 runs (104 atoms): 1,196 to 1,385 s each on 4 vCPUs (Intel Xeon).", "r²SCAN relaxation of the glass in the DFT code, 6 runs (104 atoms): 151 to 1,055 s each on 16 vCPUs (AMD EPYC, Intel Xeon).", "levels of the glass in the DFT code, once with HSE06 and twice with dielectric-dependent PBE0, 6 runs (104 atoms): 420 to 605 s each on 16 vCPUs (AMD EPYC, Intel Xeon).", "melt and quench of the insulator on the channel with PET-MAD, 10 runs (284 atoms): 857 to 1,917 s each on 16 vCPUs (AMD EPYC, Intel Xeon).", "r²SCAN relaxation of the stack in the DFT code, 10 runs (380 atoms): 222 to 725 s each on 16 vCPUs (AMD EPYC, Intel Xeon)."]}